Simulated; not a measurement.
{"formula": "SrMgAgZn2", "space_group": "Imm2", "property": "electric field gradients and quadrupole couplings", "method": {"name": "r²SCAN", "program": "dft", "known_error": "In our tests on 74 crystals, 83 quadrupole couplings of various elements lay typically 10% from the measured ones, and within 25% four times in five, though small ones can be far off."}, "notes": ["The gradients are for atoms at rest. Vzz is the tensor's principal value of largest size. A coupling is the size of eQVzz/h, for the isotope's tabulated quadrupole moment Q (Stone, IAEA, INDC(NDS)-0833, 2021). A site's number counts its element's sites in the structure's order."], "caution": "Some of these results are doubtful; see the notes after them.", "values": {"sites": {"Sr": {"Vzz_1e21_V_per_m2": 2.81, "asymmetry": 0.04, "isotope": "87Sr", "quadrupole_coupling_size_MHz": 20.7, "highest_NQR_line_MHz": 3.46}, "Mg": {"Vzz_1e21_V_per_m2": -0.44, "asymmetry": 0.35, "isotope": "25Mg", "quadrupole_coupling_size_MHz": 2.13, "highest_NQR_line_MHz": 0.623}, "Ag": {"Vzz_1e21_V_per_m2": -5.86, "asymmetry": 0.91}, "Zn1": {"Vzz_1e21_V_per_m2": -2.24, "asymmetry": 0.19, "Vzz_axis": "along c (towards a neighbouring Ag)", "isotope": "67Zn", "quadrupole_coupling_size_MHz": 6.59, "highest_NQR_line_MHz": 1.96}, "Zn2": {"Vzz_1e21_V_per_m2": -1.25, "asymmetry": 0.23, "Vzz_axis": "along c", "isotope": "67Zn", "quadrupole_coupling_size_MHz": 3.7, "highest_NQR_line_MHz": 1.1}}}, "structure": {"cell": {"a": 4.25, "b": 4.368, "c": 12.056}, "sites": [["Sr", "2a", 0, 0, 0], ["Mg", "2b", 0, 0.5, 0.2521], ["Ag", "2a", 0, 0, 0.6097], ["Zn", "2a", 0, 0, 0.3882], ["Zn", "2b", 0, 0.5, 0.754]], "relaxed_in": "r²SCAN", "starting_structure": "a calculated one from the Alexandria database"}, "ground_state": {"method": "r²SCAN", "program": "dft", "energy_above_hull_meV_per_atom": 44, "magnetic_order": "none"}, "notes_on_the_results": {"notes": ["At Sr, Mg and Ag, a coarser mesh of k-points may change the gradient by up to a quarter, or by 0.04 × 10²¹ V/m² where it is small.", "Where the asymmetry is near 1, Vzz's sign and axis say little."]}, "run_times": {"this_property": ["r²SCAN single point with electric field gradients (5 atoms, 3,840 k-points): 14 s on 16 vCPUs (AMD EPYC).", "r²SCAN single point with electric field gradients (5 atoms, 1,728 k-points): 44 s on 4 vCPUs (AMD EPYC).", "Together these used 6.7 vCPU-minutes."]}}